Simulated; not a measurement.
{"formula": "KGaGeO4", "space_group": "P31c", "property": "relaxed structure and formation energy", "method": {"name": "r²SCAN", "program": "dft", "known_error": "On oxides and halides in our tests, it missed measured formation enthalpies by 0.07 eV per atom and volumes by 1% on average. Its competing phases and elements may have used any of our builds. Put on one zero, their energies agreed within 0.13 meV per atom in nine of ten, but about one magnetic run in fifty ended in another state."}, "notes": ["A learned potential took the relaxation's first steps, and DFT finished it. No distortion of lower symmetry was looked for, except any that an order of spins or orbitals brings, so the crystal may be unstable against one.", "The hull is built from a list of measured and predicted phases of these elements, in the same method. Most of those were relaxed by a learned potential and then loosely by DFT, which in a few left the potential's cell as it was.", "A label such as O1 counts that element's sites, in the structure's order.", "The formation energy is relative to bcc K, α-Ga, diamond Ge and O₂ molecules.", "Our list of phases has no other structure of this formula, so none was compared.", "The gap in r²SCAN is typically 20 to 30% too narrow, by our tests."], "values": {"formation_energy_eV_per_atom": -2.009, "energy_above_hull_meV_per_atom": 0, "cohesive_energy_eV_per_atom": 4.71, "band_gap_eV": 3.93, "gap_is_direct": true, "least_direct_gap_eV": 3.93, "density_g_per_cm3": 3.69, "volume_Å3_per_atom": 15.79, "magnetic_order": "none", "dimensions_of_bonding": 3, "is_polar": true, "nearest_neighbours_Å": {"Ge–O": 1.73, "Ga–O": 1.82, "K–O": 2.93}, "neighbours": {"K": "9 O (3 at 2.93, 3 at 2.97 and 3 at 3.04 Å)", "Ga": "4 O (1 at 1.82 and 3 at 1.83 Å) [GaO₄ tetrahedron, angles 106 to 113°]", "Ge": "4 O (1 at 1.73 and 3 at 1.75 Å) [GeO₄ tetrahedron]", "O1": "1 Ge at 1.73 Å, 1 Ga at 1.82 Å (Ge–O–Ga 180°) and 3 K at 3.04 Å", "O2": "1 Ge at 1.75 Å, 1 Ga at 1.83 Å (Ge–O–Ga 128°) and 2 K at 2.93 and 2.97 Å"}, "shortest_distances_of_other_pairs_Å": {"Ga–Ge": 3.22, "K–Ga": 3.51, "K–Ge": 3.53}, "lowest_mixture_of_other_formulas": [{"formula": "K2Ga2Ge3O10", "space_group": "C2", "share_of_atoms": 0.809, "formation_energy_eV_per_atom": -1.992, "structure_is_by_analogy": true}, {"formula": "KGaO2", "space_group": "Pbca", "share_of_atoms": 0.191, "formation_energy_eV_per_atom": -2.046, "structure_is_from": "the Materials Project"}], "energy_above_that_mixture_meV_per_atom": -7}, "structure": {"cell": {"a": 5.271, "c": 9.188}, "sites": [["K", "2a", 0, 0, 0], ["Ga", "2b", "1/3", "2/3", 0.1914], ["Ge", "2b", "1/3", "2/3", 0.8048], ["O", "2b", "1/3", "2/3", 0.9934], ["O", "6c", 0.0111, 0.3571, 0.747]], "relaxed_in": "r²SCAN", "before_relaxation": {"source": "a guess, made by putting other elements into another crystal's structure, and relaxing or resizing it with learned potentials", "space_group": "P31c", "cell": {"a": 5.275, "c": 9.142}, "sites": [["K", "2a", 0, 0, 0], ["Ga", "2b", "1/3", "2/3", 0.1925], ["Ge", "2b", "1/3", "2/3", 0.8045], ["O", "2b", "1/3", "2/3", 0.9939], ["O", "6c", 0.0111, 0.3564, 0.7474]]}}, "notes_on_the_results": {"notes": ["Through its 4 O, Ga shares corners with 4 Ge. Through its 4 O, Ge shares corners with 4 Ga. That count leaves out K.", "The relaxed crystal is itself among the listed phases, one built by analogy with a form of KGaSiO₄.", "No moments survive from a start with parallel spins.", "The band gap is direct, at Γ."]}, "run_times": {"relaxation_and_ground_state": ["The learned potential PET-MAD, first guess at the structure, which DFT may not use (14 atoms): 18 s on 4 vCPUs (Intel Xeon).", "r²SCAN single point, 2 runs (14 atoms): 18 s (48 k-points, spin-polarised) and 21 s (196 k-points) on 4 vCPUs (Intel Xeon).", "r²SCAN relaxation (14 atoms, 48 k-points, 5 steps): 16 s on 4 vCPUs (Intel Xeon).", "r²SCAN single point with band energies, 2 runs (14 atoms, 48 k-points): 10 s (bands at 3 k-points) and 26 s (bands at 51 k-points) on 4 vCPUs (Intel Xeon).", "Together these used 7.3 vCPU-minutes."]}}